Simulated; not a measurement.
{"series": "Reduction of M(III) with 3 × peroxide, at a net charge of 0, to M(II), with no proton", "what_changes": "the element M", "about": "These values are gathered from the members' own records, and the series may have further members that aren't given here. A pair of members is compared in the methods that have both. The methods disagree on it if two put it in opposite orders, each by more than any stated margin, and it's otherwise too close to tell if one is within that margin. Signs are counted likewise. A percentage is null where the mean size is within the margin. Agreement between methods doesn't show that they're right.", "quantities": [{"quantity": "standard potential against the hydrogen electrode, in V, with 12 outer waters", "methods_and_checks": ["Single points in def2-TZVPD and SMD water, with any CCSD(T) in a local approximation (DLPNO) and near its basis limit, on B3LYP-D4's structures and vibrations of the lowest forms that a learned potential proposed, at 25 °C. Any CCSD(T) has ωB97M-V's outer waters. All methods share their arrangements, which scatter by about 6 kJ/mol a solute, so small differences between members may be chance. Against 76 potentials that were measured, or follow from measured constants, ωB97M-V's values with 12 outer waters were 0.20 V off on average (34% of their mean size), with a mean error of +0.12. The other methods' average misses were: PBE0-D3(BJ) 0.19, r²SCAN-D4 0.31, CCSD(T) 0.08 (on 12). Between like-charged cases that differ only in the ion or the ligand, the 104 changes were off by 35% of their measured mean size, and 96% of the 83 of 0.2 V or more had the right sign. Within one oxidation state, the 46 changes were off by 14% of their measured mean size, and 100% of the 35 of 0.2 V or more had the right sign. The check of ωB97M-V, whose marks were 0.3 V, 50% and 85%, was passed."], "members": [{"member": "Mn", "note": "[Mn(HO₂)₂(H₂O₂)(OH)(H₂O)₂] + e⁻ ⇌ [Mn(HO₂)₃(H₂O)₃]⁻.", "ωB97M-V": 0.28, "PBE0-D3(BJ)": 0.21, "r²SCAN-D4": -0.37}, {"member": "Co", "note": "[Co(HO₂)(H₂O₂)(O₂)(H₂O)₃] + e⁻ ⇌ [Co(HO₂)₃(H₂O)₃]⁻. For a cluster of [Co(HO₂)(H₂O₂)(O₂)(H₂O)₃]: Its O₂ has a spin population of 1.0 in ωB97M-V, and so is largely a radical. The centre's oxidation state is only formal. Its record lists a doubt.", "ωB97M-V": 0.74, "PBE0-D3(BJ)": 0.71, "r²SCAN-D4": 0.77}, {"member": "Ni", "note": "[Ni(HO₂)(H₂O₂)(O₂)(H₂O)₃] + e⁻ ⇌ [Ni(HO₂)₃(H₂O)₃]⁻. For a cluster of [Ni(HO₂)(H₂O₂)(O₂)(H₂O)₃]: Its O₂ has a spin population of 1.1 in ωB97M-V, and so is largely a radical. The centre's oxidation state is only formal. Its record lists a doubt.", "ωB97M-V": 0.61, "PBE0-D3(BJ)": 0.53, "r²SCAN-D4": 0.54}, {"member": "Cu", "note": "[Cu(HO₂)(H₂O₂)(O₂)(H₂O)] + H₂O + e⁻ ⇌ [Cu(HO₂)₃(H₂O)₂]⁻. For a cluster of [Cu(HO₂)(H₂O₂)(O₂)(H₂O)]: Its O₂ has a spin population of 1.4 in ωB97M-V, and so is largely a radical. The centre's oxidation state is only formal. Its record lists a doubt.", "ωB97M-V": 1.01, "PBE0-D3(BJ)": 0.8, "r²SCAN-D4": 0.65}], "agreement": {"margin": 0.05, "all methods": {"on_each_member's_sign": {"agree": 3, "disagree": 1}, "on_each_pair's_order": {"agree": 5, "disagree": 1}}, "PBE0-D3(BJ) against ωB97M-V": {"on_each_member's_sign": {"agree": 4, "disagree": 0}, "on_each_pair's_order": {"agree": 6, "disagree": 0}, "mean_difference": -0.0975, "mean_absolute_difference_as_percent_of_the_mean_size": 14.8, "mean_absolute_difference_in_changes_between_members_as_percent_of_their_mean_size": 23.7}, "r²SCAN-D4 against ωB97M-V": {"on_each_member's_sign": {"agree": 3, "disagree": 1}, "on_each_pair's_order": {"agree": 5, "disagree": 1}, "mean_difference": -0.262, "mean_absolute_difference_as_percent_of_the_mean_size": 42.0, "mean_absolute_difference_in_changes_between_members_as_percent_of_their_mean_size": 100.4}}}, {"quantity": "standard potential against the hydrogen electrode, in V, with no outer waters", "methods_and_checks": ["Single points in def2-TZVPD and SMD water, with any CCSD(T) in a local approximation (DLPNO) and near its basis limit, on B3LYP-D4's structures and vibrations of the lowest forms that a learned potential proposed, at 25 °C. Each species' form was chosen by ωB97M-V, allowing for outer waters, and so needn't be its lowest without them, or in another method. Against 76 potentials that were measured, or follow from measured constants, ωB97M-V's values with no outer waters were 0.47 V off on average (83% of their mean size), with a mean error of +0.43. The other methods' average misses were: PBE0-D3(BJ) 0.36, r²SCAN-D4 0.27, LC-ωPBE-D3(BJ) 0.44, CCSD(T) 0.29 (on 12). Between like-charged cases that differ only in the ion or the ligand, the 104 changes were off by 29% of their measured mean size, and 99% of the 83 of 0.2 V or more had the right sign. Within one oxidation state, the 46 changes were off by 18% of their measured mean size, and 100% of the 35 of 0.2 V or more had the right sign. The check of ωB97M-V, whose marks were 0.3 V, 50% and 85%, was missed."], "members": [{"member": "Mn", "note": "[Mn(HO₂)₂(H₂O₂)(OH)(H₂O)₂] + e⁻ ⇌ [Mn(HO₂)₃(H₂O)₃]⁻.", "ωB97M-V": 0.01, "PBE0-D3(BJ)": -0.3, "r²SCAN-D4": -0.78, "LC-ωPBE-D3(BJ)": -0.25}, {"member": "Co", "note": "[Co(HO₂)(H₂O₂)(O₂)(H₂O)₃] + e⁻ ⇌ [Co(HO₂)₃(H₂O)₃]⁻. For [Co(HO₂)(H₂O₂)(O₂)(H₂O)₃]: Its O₂ has a spin population of 1.1 in ωB97M-V, and so is largely a radical. The centre's oxidation state is only formal. Its record lists a doubt.", "ωB97M-V": 0.31, "PBE0-D3(BJ)": 0.01, "r²SCAN-D4": 0.09, "LC-ωPBE-D3(BJ)": 0.01}, {"member": "Ni", "note": "[Ni(HO₂)(H₂O₂)(O₂)(H₂O)₃] + e⁻ ⇌ [Ni(HO₂)₃(H₂O)₃]⁻. For [Ni(HO₂)(H₂O₂)(O₂)(H₂O)₃]: Its O₂ has a spin population of 1.1 in ωB97M-V, and so is largely a radical. The centre's oxidation state is only formal. Its record lists a doubt.", "ωB97M-V": 0.26, "PBE0-D3(BJ)": 0.0, "r²SCAN-D4": 0.03, "LC-ωPBE-D3(BJ)": -0.02}, {"member": "Cu", "note": "[Cu(HO₂)(H₂O₂)(O₂)(H₂O)] + e⁻ ⇌ [Cu(HO₂)₃(H₂O)]⁻. For [Cu(HO₂)(H₂O₂)(O₂)(H₂O)]: Its O₂ has a spin population of 1.2 in ωB97M-V, and so is largely a radical. The centre's oxidation state is only formal. Its record lists a doubt.", "ωB97M-V": 0.64, "PBE0-D3(BJ)": 0.33, "r²SCAN-D4": 0.27, "LC-ωPBE-D3(BJ)": 0.37}], "agreement": {"margin": 0.05, "all methods": {"on_each_member's_sign": {"agree": 1, "disagree": 0, "too_close_to_tell": 3}, "on_each_pair's_order": {"agree": 5, "disagree": 0, "too_close_to_tell": 1}}, "PBE0-D3(BJ) against ωB97M-V": {"on_each_member's_sign": {"agree": 1, "disagree": 0, "too_close_to_tell": 3}, "on_each_pair's_order": {"agree": 5, "disagree": 0, "too_close_to_tell": 1}, "mean_difference": -0.295, "mean_absolute_difference_as_percent_of_the_mean_size": 96.7, "mean_absolute_difference_in_changes_between_members_as_percent_of_their_mean_size": 8.2}, "r²SCAN-D4 against ωB97M-V": {"on_each_member's_sign": {"agree": 2, "disagree": 0, "too_close_to_tell": 2}, "on_each_pair's_order": {"agree": 5, "disagree": 0, "too_close_to_tell": 1}, "mean_difference": -0.403, "mean_absolute_difference_as_percent_of_the_mean_size": 132.0, "mean_absolute_difference_in_changes_between_members_as_percent_of_their_mean_size": 95.4}, "LC-ωPBE-D3(BJ) against ωB97M-V": {"on_each_member's_sign": {"agree": 1, "disagree": 0, "too_close_to_tell": 3}, "on_each_pair's_order": {"agree": 5, "disagree": 0, "too_close_to_tell": 1}, "mean_difference": -0.278, "mean_absolute_difference_as_percent_of_the_mean_size": 91.0, "mean_absolute_difference_in_changes_between_members_as_percent_of_their_mean_size": 6.7}}}]}